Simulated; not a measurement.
{"material": "amorphous Ca₀.₆Hf₀.₄O₁.₄ on monolayer MoTe₂", "family": "amorphous insulators on monolayer channels", "design": {"channel": "MoTe2", "host": "Ca", "guest": "Hf", "share": 0.4, "nitrogen": 0}, "what": "one periodic stack of amorphous Ca₀.₆Hf₀.₄O₁.₄ and monolayer MoTe₂, with two interfaces", "formula": "Ca36Hf24Mo12H8O88Te24", "method": "A stack is periodic, with one perfect trigonal prismatic sheet of 12 formula units between the two faces of a film of the insulator. The film was melted and quenched alone by the learned potential PET-MAD, with every mass set to 25 u, and four hydrogens on each face, which extra anions balance (two H₂O in an oxide). Restraints kept it within 21 Å, the anions apart, and each hydrogen on an anion near its face. That potential, with D3's dispersion, laid the sheet on the film and set the stack's height. Then r²SCAN+rVV10 relaxed its atoms for up to about eight steps at Γ, and r²SCAN at one other k-point lined up the sheet and the film's middle by the potentials at their atoms. The insulator's edges are medians over 6 cells of the glass alone, which PET-MAD quenched and r²SCAN relaxed. They are from PBE0 with 1/ε∞ of exact exchange, in one snapshot of PET-MAD's zero-point and 300 K vibrations. The sheet is cut from the 2H crystal, as r²SCAN+rVV10 relaxes that. Its edges are the free sheet's in HSE06, each moved as spin–orbit coupling moves r²SCAN's. The code is our DFT code, but for the crystal, the spin–orbit shifts and the glass's ε∞, which are VASP's.", "check_against_measurements": {"summary": "This method failed its check, against 20 barriers for holes by photoemission on MoS₂ and WS₂ of one or more layers. A change of insulator was 1.31 eV off (root mean square), where 0.5 was allowed and predicting no change gives 1.28. The values were 1.0 eV off, and the worst, one each of TiO₂ and ZnO, 2.5 eV. Three changes of channel on silica were 0.95 eV off, against 0.57. Six conduction edges by internal photoemission were from 0.4 eV too low to 1.4 eV too high. These figures are from before hydrogen was tethered to the anions in the melt. The channel's gap, which the barrier for electrons subtracts, is unchecked, as are the density, the permittivity and the bonds.", "properties": {}}, "caveats": ["The barriers rest on the dipoles of the film's faces, which the potential and the assumed amount of hydrogen set, and the standard errors leave that out. The potential feels no long-range field, and nothing keeps a film unpolarised. So a stack's barriers are for the film's middle, between faces whose own can differ by 2 eV. An insulator that is grown on a sheet may meet it quite differently, and its screening of the sheet's gap isn't included.", "A stack has a gap if r²SCAN gives it over 0.3 eV at its one k-point. The others are averaged in, and the mean is unsound if they are the majority.", "By our own rule, a cell is partly crystallised if its cations' strongest Bragg peak is over half a perfect crystal's. Glassy ones have 0.15 to 0.4 of it, and some lie between.", "The hybrid's gaps of these glasses can miss those of real films by about 2 eV either way. Silica's is 9.9 eV against a measured 8.9 (Afanas'ev and Stesmans, 2000).", "The quick quench leaves defects in some films, such as molecules of water, or silicon with under four anions."], "this_stack": {"electron_barrier_ev": 2.96, "hole_barrier_ev": 1.624, "r2scan_gap_at_one_k_point_ev": 1.475}, "mean_of_all_stacks": {"electron_barrier_ev": 2.956, "hole_barrier_ev": 1.628, "percent_with_a_gap": 100.0}, "partly_crystallised": false, "strongest_bragg_peak_of_the_cations": 0.298, "closest_pair_across_without_hydrogen": {"atoms": "Te–O", "angstrom": 3.03}, "hydrogens_on_no_anion": 0, "oxygens_with_two_or_more_hydrogens": 0, "quench_ps": 14.7, "structure_from_learned_potential": {"lattice_angstrom": [[12.271, 0.0, 0.0], [-6.135, 10.627, 0.0], [0.0, 0.0, 25.695]], "sites_fractional": [["Mo", 0.1443, 0.6414, 0.0652], ["Te", 0.8134, 0.3096, 0.9956], ["Te", 0.812, 0.3066, 0.1359], ["Mo", 0.3128, 0.9781, 0.0642], ["Te", 0.9783, 0.6415, 0.9952], ["Te", 0.9824, 0.6448, 0.1362], ["Mo", 0.147, 0.1427, 0.0648], ["Te", 0.8134, 0.8082, 0.9937], ["Te", 0.8129, 0.8098, 0.1352], ["Mo", 0.3115, 0.4733, 0.0634], ["Te", 0.98, 0.1428, 0.9948], ["Te", 0.9787, 0.1405, 0.1348], ["Mo", 0.4804, 0.8075, 0.0619], ["Te", 0.1427, 0.474, 0.9954], ["Te", 0.1471, 0.4755, 0.1348], ["Mo", 0.4771, 0.307, 0.0656], ["Te", 0.145, 0.9756, 0.9945], ["Te", 0.1467, 0.976, 0.1346], ["Mo", 0.6477, 0.6448, 0.0646], ["Te", 0.3136, 0.3073, 0.9938], ["Te", 0.3114, 0.3089, 0.1349], ["Mo", 0.8128, 0.9743, 0.064], ["Te", 0.4802, 0.6396, 0.9925], ["Te", 0.4763, 0.6404, 0.1316], ["Mo", 0.6458, 0.1424, 0.0645], ["Te", 0.3105, 0.8093, 0.9956], ["Te", 0.3159, 0.8102, 0.132], ["Mo", 0.8173, 0.4763, 0.0669], ["Te", 0.4801, 0.1437, 0.9945], ["Te", 0.479, 0.1411, 0.1351], ["Mo", 0.9789, 0.8086, 0.065], ["Te", 0.6497, 0.4748, 0.9988], ["Te", 0.6458, 0.4755, 0.1348], ["Mo", 0.9784, 0.308, 0.0658], ["Te", 0.6477, 0.9769, 0.9935], ["Te", 0.6429, 0.9716, 0.132], ["O", 0.2689, 0.2545, 0.3282], ["Hf", 0.3933, 0.6899, 0.7621], ["O", 0.6374, 0.1297, 0.4249], ["Ca", 0.6549, 0.1968, 0.2865], ["O", 0.1077, 0.3581, 0.2891], ["O", 0.0186, 0.9992, 0.6797], ["O", 0.4161, 0.549, 0.3902], ["O", 0.0109, 0.6958, 0.6359], ["O", 0.8458, 0.7951, 0.3929], ["O", 0.9892, 0.2147, 0.6529], ["Ca", 0.0832, 0.4263, 0.8056], ["Ca", 0.8219, 0.9523, 0.6067], ["O", 0.8641, 0.2922, 0.3254], ["Hf", 0.3234, 0.3464, 0.7428], ["Ca", 0.4391, 0.9692, 0.6933], ["O", 0.9105, 0.4224, 0.8338], ["Hf", 0.6341, 0.6441, 0.5744], ["Hf", 0.384, 0.6325, 0.6494], ["Ca", 0.3826, 0.0678, 0.5547], ["O", 0.6682, 0.5083, 0.4269], ["O", 0.251, 0.1468, 0.5788], ["Ca", 0.0827, 0.1579, 0.8337], ["O", 0.6182, 0.1556, 0.6862], ["O", 0.5537, 0.9986, 0.3182], ["Hf", 0.9881, 0.5321, 0.476], ["O", 0.706, 0.4081, 0.6283], ["Ca", 0.2702, 0.8312, 0.4729], ["O", 0.3935, 0.2663, 0.414], ["Ca", 0.4565, 0.4613, 0.465], ["O", 0.5902, 0.6685, 0.4966], ["Ca", 0.0836, 0.4082, 0.6881], ["O", 0.5173, 0.7151, 0.8152], ["O", 0.2187, 0.4813, 0.8713], ["Hf", 0.7657, 0.5006, 0.3644], ["O", 0.3138, 0.5101, 0.7206], ["O", 0.4528, 0.8245, 0.886], ["Ca", 0.686, 0.9022, 0.7632], ["Ca", 0.565, 0.2673, 0.436], ["O", 0.272, 0.9802, 0.7377], ["O", 0.9459, 0.2307, 0.8497], ["Hf", 0.2168, 0.1267, 0.3873], ["O", 0.1404, 0.6536, 0.5338], ["Hf", 0.2557, 0.017, 0.8103], ["Hf", 0.5832, 0.9492, 0.393], ["O", 0.9266, 0.2056, 0.4434], ["O", 0.5237, 0.7363, 0.7021], ["O", 0.0007, 0.7734, 0.7655], ["Ca", 0.6274, 0.621, 0.7015], ["Ca", 0.0391, 0.4868, 0.3353], ["Ca", 0.9123, 0.7863, 0.688], ["O", 0.5335, 0.4422, 0.5484], ["O", 0.9018, 0.3684, 0.6432], ["O", 0.2778, 0.4161, 0.5116], ["Ca", 0.9917, 0.754, 0.5518], ["Hf", 0.9189, 0.8417, 0.8085], ["O", 0.1164, 0.8601, 0.3033], ["O", 0.004, 0.5363, 0.7238], ["O", 0.8539, 0.4363, 0.5294], ["O", 0.5633, 0.7758, 0.2417], ["O", 0.7621, 0.7662, 0.7601], ["O", 0.7759, 0.0596, 0.3642], ["Hf", 0.9694, 0.1093, 0.7159], ["O", 0.7678, 0.1231, 0.5901], ["Ca", 0.3539, 0.6605, 0.2515], ["O", 0.6318, 0.8163, 0.5741], ["Hf", 0.7828, 0.1798, 0.6651], ["Ca", 0.7918, 0.6961, 0.4693], ["O", 0.6524, 0.9205, 0.4623], ["O", 0.394, 0.8269, 0.3993], ["O", 0.1849, 0.9366, 0.5176], ["O", 0.3783, 0.7079, 0.5801], ["Ca", 0.8815, 0.9972, 0.4186], ["O", 0.682, 0.3263, 0.7846], ["O", 0.3232, 0.9664, 0.628], ["O", 0.2893, 0.8004, 0.2561], ["O", 0.5431, 0.454, 0.8818], ["O", 0.173, 0.4064, 0.4022], ["O", 0.0899, 0.9783, 0.8421], ["O", 0.5074, 0.4479, 0.763], ["Hf", 0.6866, 0.4135, 0.5542], ["O", 0.1358, 0.138, 0.4547], ["Ca", 0.9498, 0.1606, 0.3005], ["O", 0.6612, 0.0754, 0.8284], ["O", 0.4458, 0.1589, 0.2814], ["Hf", 0.1119, 0.0579, 0.5281], ["Ca", 0.2399, 0.6851, 0.8771], ["O", 0.4653, 0.8848, 0.7685], ["Ca", 0.6583, 0.1014, 0.5156], ["O", 0.9437, 0.912, 0.5428], ["Hf", 0.5237, 0.8006, 0.515], ["O", 0.1233, 0.2693, 0.7528], ["Ca", 0.2269, 0.0649, 0.6636], ["Ca", 0.6256, 0.6644, 0.3777], ["Ca", 0.1615, 0.7441, 0.7453], ["O", 0.2393, 0.978, 0.3922], ["O", 0.8255, 0.6942, 0.8516], ["O", 0.3506, 0.2788, 0.68], ["O", 0.3564, 0.6653, 0.4805], ["O", 0.8319, 0.9418, 0.273], ["Ca", 0.4771, 0.341, 0.3254], ["O", 0.0684, 0.4233, 0.504], ["Ca", 0.5942, 0.6106, 0.2461], ["O", 0.9143, 0.011, 0.7864], ["O", 0.3023, 0.727, 0.6865], ["Ca", 0.0564, 0.7695, 0.3882], ["O", 0.2582, 0.5946, 0.3269], ["O", 0.7824, 0.0183, 0.6911], ["Hf", 0.4753, 0.9641, 0.8363], ["O", 0.8772, 0.2433, 0.7416], ["O", 0.754, 0.7373, 0.6337], ["Ca", 0.9626, 0.2907, 0.5739], ["O", 0.2695, 0.8668, 0.836], ["O", 0.7484, 0.1021, 0.2452], ["O", 0.5801, 0.2362, 0.5234], ["Hf", 0.1109, 0.2968, 0.4686], ["Ca", 0.8608, 0.5509, 0.7923], ["O", 0.4889, 0.5552, 0.6273], ["Hf", 0.815, 0.2356, 0.3966], ["O", 0.7732, 0.6112, 0.5486], ["O", 0.6063, 0.8212, 0.3517], ["O", 0.6656, 0.5505, 0.3158], ["Hf", 0.2618, 0.4148, 0.3269], ["Hf", 0.7905, 0.2534, 0.8049], ["Ca", 0.2248, 0.7669, 0.6112], ["Ca", 0.6232, 0.6176, 0.8278], ["O", 0.2263, 0.6352, 0.7944], ["Ca", 0.3391, 0.9454, 0.3205], ["O", 0.2946, 0.2099, 0.7983], ["Hf", 0.3073, 0.6311, 0.4011], ["Ca", 0.3403, 0.3555, 0.5925], ["O", 0.1399, 0.6277, 0.4194], ["O", 0.8682, 0.4191, 0.4179], ["O", 0.215, 0.4829, 0.6133], ["O", 0.9373, 0.6014, 0.3375], ["Hf", 0.2376, 0.5537, 0.5381], ["O", 0.9684, 0.6824, 0.4673], ["Ca", 0.9401, 0.876, 0.3148], ["O", 0.65, 0.32, 0.3512], ["O", 0.0502, 0.1879, 0.5361], ["O", 0.4334, 0.103, 0.8412], ["O", 0.4043, 0.4964, 0.2746], ["Hf", 0.6665, 0.9225, 0.2848], ["Hf", 0.8926, 0.5229, 0.6642], ["O", 0.0367, 0.0596, 0.3575], ["Ca", 0.5078, 0.3055, 0.8268], ["Ca", 0.6013, 0.3318, 0.7042], ["O", 0.4604, 0.9309, 0.5185], ["O", 0.7791, 0.5496, 0.7112], ["H", 0.2533, 0.8253, 0.2287], ["H", 0.787, 0.1033, 0.2126], ["H", 0.1026, 0.7914, 0.281], ["H", 0.3932, 0.1475, 0.2518], ["H", 0.9508, 0.274, 0.8816], ["H", 0.4891, 0.7791, 0.8666], ["H", 0.5999, 0.4731, 0.9105], ["H", 0.2464, 0.4491, 0.8992]]}, "structure_after_r2scan": {"lattice_angstrom": [[12.271, 0.0, 0.0], [-6.135, 10.627, 0.0], [0.0, 0.0, 25.695]], "sites_fractional": [["Mo", 0.0576, 0.5481, 0.0629], ["Te", 0.7427, 0.2349, 0.9995], ["Te", 0.7425, 0.2373, 0.1284], ["Mo", 0.2423, 0.9137, 0.0644], ["Te", 0.9079, 0.5662, 0.9893], ["Te", 0.9107, 0.5666, 0.1369], ["Mo", 0.063, 0.0526, 0.0644], ["Te", 0.7436, 0.7326, 0.9994], ["Te", 0.7467, 0.7323, 0.128], ["Mo", 0.2405, 0.4129, 0.0636], ["Te", 0.9077, 0.0646, 0.9924], ["Te", 0.9106, 0.0663, 0.1371], ["Mo", 0.4221, 0.7344, 0.0634], ["Te", 0.0725, 0.3952, 0.9908], ["Te", 0.0749, 0.3994, 0.137], ["Mo", 0.4213, 0.2315, 0.0656], ["Te", 0.0772, 0.9008, 0.9908], ["Te", 0.0767, 0.8995, 0.1371], ["Mo", 0.5621, 0.553, 0.0644], ["Te", 0.242, 0.2323, 0.9995], ["Te", 0.2413, 0.2335, 0.1296], ["Mo", 0.7425, 0.9121, 0.0659], ["Te", 0.4101, 0.5673, 0.9914], ["Te", 0.4066, 0.5674, 0.1355], ["Mo", 0.5631, 0.0538, 0.0648], ["Te", 0.2393, 0.732, 0.0005], ["Te", 0.2377, 0.7288, 0.1277], ["Mo", 0.7431, 0.4175, 0.0639], ["Te", 0.41, 0.0665, 0.9921], ["Te", 0.4087, 0.064, 0.1377], ["Mo", 0.9267, 0.7326, 0.0635], ["Te", 0.5719, 0.397, 0.9927], ["Te", 0.5758, 0.3997, 0.1371], ["Mo", 0.9221, 0.2324, 0.0648], ["Te", 0.5801, 0.9019, 0.9928], ["Te", 0.5735, 0.8989, 0.1373], ["O", 0.2781, 0.2637, 0.3315], ["Hf", 0.4067, 0.7121, 0.7622], ["O", 0.655, 0.1436, 0.4251], ["Ca", 0.6693, 0.2002, 0.2843], ["O", 0.1346, 0.3774, 0.2889], ["O", 0.0376, 0.0214, 0.6844], ["O", 0.4282, 0.5608, 0.3916], ["O", 0.0262, 0.7141, 0.6366], ["O", 0.8535, 0.7949, 0.387], ["O", 0.0058, 0.2368, 0.6544], ["Ca", 0.0948, 0.4512, 0.807], ["Ca", 0.8339, 0.9709, 0.6069], ["O", 0.8837, 0.3007, 0.322], ["Hf", 0.3399, 0.3699, 0.7443], ["Ca", 0.4544, 0.9904, 0.6927], ["O", 0.9222, 0.4443, 0.8358], ["Hf", 0.6496, 0.6617, 0.5744], ["Hf", 0.4001, 0.6539, 0.6496], ["Ca", 0.3976, 0.0885, 0.5541], ["O", 0.6784, 0.5157, 0.4208], ["O", 0.2649, 0.1676, 0.5804], ["Ca", 0.0939, 0.1806, 0.8346], ["O", 0.6336, 0.1767, 0.6871], ["O", 0.5695, 0.0056, 0.3187], ["Hf", 0.002, 0.5469, 0.4759], ["O", 0.721, 0.4262, 0.6296], ["Ca", 0.2847, 0.8517, 0.471], ["O", 0.4157, 0.2745, 0.4121], ["Ca", 0.4696, 0.4747, 0.4654], ["O", 0.6018, 0.6823, 0.4975], ["Ca", 0.102, 0.4316, 0.6885], ["O", 0.5204, 0.7285, 0.8181], ["O", 0.2085, 0.5095, 0.8823], ["Hf", 0.7828, 0.5078, 0.3603], ["O", 0.3288, 0.5319, 0.7211], ["O", 0.4502, 0.8452, 0.8874], ["Ca", 0.7009, 0.9272, 0.7637], ["Ca", 0.5906, 0.2876, 0.4364], ["O", 0.2903, 0.0066, 0.7373], ["O", 0.9579, 0.2529, 0.8523], ["Hf", 0.2358, 0.1359, 0.3908], ["O", 0.1526, 0.6693, 0.5326], ["Hf", 0.2715, 0.0447, 0.8095], ["Hf", 0.5958, 0.9625, 0.3938], ["O", 0.9463, 0.2193, 0.4373], ["O", 0.5386, 0.7579, 0.7032], ["O", 0.0132, 0.7923, 0.7658], ["Ca", 0.643, 0.6428, 0.7017], ["Ca", 0.0589, 0.4971, 0.3343], ["Ca", 0.9289, 0.8074, 0.6874], ["O", 0.5484, 0.4584, 0.5494], ["O", 0.9178, 0.3892, 0.6442], ["O", 0.2921, 0.4333, 0.5121], ["Ca", 0.003, 0.7705, 0.5507], ["Hf", 0.9358, 0.8672, 0.808], ["O", 0.1319, 0.8591, 0.3003], ["O", 0.0167, 0.5555, 0.7261], ["O", 0.8664, 0.4509, 0.5285], ["O", 0.6046, 0.7782, 0.2498], ["O", 0.7749, 0.7878, 0.7613], ["O", 0.7901, 0.0723, 0.3622], ["Hf", 0.9853, 0.1322, 0.7173], ["O", 0.7827, 0.1425, 0.5915], ["Ca", 0.3949, 0.6863, 0.2569], ["O", 0.6451, 0.8333, 0.5748], ["Hf", 0.798, 0.2012, 0.666], ["Ca", 0.795, 0.6966, 0.4644], ["O", 0.6692, 0.9386, 0.4639], ["O", 0.4078, 0.841, 0.3986], ["O", 0.1998, 0.9569, 0.5173], ["O", 0.3919, 0.7257, 0.5797], ["Ca", 0.8758, 0.9923, 0.4178], ["O", 0.6955, 0.3447, 0.7849], ["O", 0.3381, 0.9871, 0.6276], ["O", 0.3464, 0.838, 0.2459], ["O", 0.6206, 0.4933, 0.8818], ["O", 0.1865, 0.4249, 0.4017], ["O", 0.1058, 0.0046, 0.8412], ["O", 0.5221, 0.4734, 0.7661], ["Hf", 0.7011, 0.4295, 0.5556], ["O", 0.1737, 0.1696, 0.4582], ["Ca", 0.9911, 0.181, 0.3111], ["O", 0.6732, 0.0945, 0.8301], ["O", 0.4618, 0.1656, 0.28], ["Hf", 0.1278, 0.0781, 0.5297], ["Ca", 0.2376, 0.7134, 0.875], ["O", 0.4795, 0.9071, 0.7686], ["Ca", 0.6733, 0.1167, 0.5162], ["O", 0.9615, 0.9325, 0.5471], ["Hf", 0.5375, 0.8161, 0.5152], ["O", 0.1387, 0.2937, 0.7548], ["Ca", 0.244, 0.0875, 0.6642], ["Ca", 0.6303, 0.6626, 0.365], ["Ca", 0.1751, 0.7667, 0.7436], ["O", 0.2518, 0.9825, 0.3921], ["O", 0.8456, 0.7282, 0.8549], ["O", 0.3702, 0.3012, 0.6825], ["O", 0.3695, 0.6818, 0.4805], ["O", 0.8693, 0.9824, 0.275], ["Ca", 0.4898, 0.3421, 0.3245], ["O", 0.0819, 0.4381, 0.5036], ["Ca", 0.6115, 0.6024, 0.2403], ["O", 0.9265, 0.0345, 0.7879], ["O", 0.3165, 0.748, 0.6855], ["Ca", 0.0682, 0.7758, 0.3868], ["O", 0.2798, 0.6138, 0.3265], ["O", 0.7987, 0.0402, 0.6919], ["Hf", 0.4866, 0.987, 0.8359], ["O", 0.8895, 0.2633, 0.7436], ["O", 0.7697, 0.7553, 0.6338], ["Ca", 0.9778, 0.3096, 0.5749], ["O", 0.2805, 0.8927, 0.8346], ["O", 0.7224, 0.0814, 0.234], ["O", 0.5965, 0.2531, 0.5243], ["Hf", 0.1246, 0.3119, 0.4683], ["Ca", 0.8708, 0.5705, 0.7932], ["O", 0.5051, 0.576, 0.6281], ["Hf", 0.8298, 0.2493, 0.3937], ["O", 0.7871, 0.6274, 0.5469], ["O", 0.6316, 0.8384, 0.3568], ["O", 0.6823, 0.547, 0.3089], ["Hf", 0.2848, 0.4312, 0.3297], ["Hf", 0.8039, 0.2733, 0.8069], ["Ca", 0.2404, 0.7879, 0.6093], ["Ca", 0.6421, 0.6469, 0.8275], ["O", 0.2391, 0.658, 0.7937], ["Ca", 0.3556, 0.9509, 0.3184], ["O", 0.3117, 0.238, 0.8011], ["Hf", 0.3192, 0.6449, 0.4021], ["Ca", 0.3565, 0.377, 0.5935], ["O", 0.1525, 0.6424, 0.4182], ["O", 0.8842, 0.4322, 0.4163], ["O", 0.2316, 0.5016, 0.6137], ["O", 0.9546, 0.6091, 0.3335], ["Hf", 0.2512, 0.5701, 0.5381], ["O", 0.9785, 0.6948, 0.4661], ["Ca", 0.9629, 0.8932, 0.3137], ["O", 0.6711, 0.3251, 0.35], ["O", 0.0566, 0.2015, 0.5342], ["O", 0.4489, 0.1278, 0.841], ["O", 0.4345, 0.5101, 0.2813], ["Hf", 0.6956, 0.9392, 0.2884], ["Hf", 0.9076, 0.5426, 0.6661], ["O", 0.0521, 0.0627, 0.3648], ["Ca", 0.5295, 0.333, 0.829], ["Ca", 0.6136, 0.3511, 0.7048], ["O", 0.4737, 0.9472, 0.5175], ["O", 0.7925, 0.5702, 0.712], ["H", 0.2669, 0.8192, 0.2309], ["H", 0.8017, 0.1099, 0.2166], ["H", 0.094, 0.778, 0.2832], ["H", 0.411, 0.1476, 0.2491], ["H", 0.9675, 0.3007, 0.8835], ["H", 0.4896, 0.7999, 0.8715], ["H", 0.7032, 0.5435, 0.8968], ["H", 0.289, 0.5175, 0.8898]]}, "definitions": "The barrier for holes is the channel's valence edge less the insulator's, and that for electrons is the insulator's conduction edge less the channel's. By our own rule, the glass's valence edge passes over one filled level for every 20 anions, which in oxides usually puts it 0.2 to 0.7 eV under the highest, and with nitrogen can put it further. Its conduction edge passes over up to as many empty levels that are spread over fewer than ten atoms.", "run_times": ["r²SCAN and HSE06 on the channel in our DFT code, 2 runs (3 to 12 atoms): 17 to 235 s each on 16 vCPUs (AMD EPYC, Intel Xeon).", "melt, quench and vibrations of the glass with PET-MAD, 6 runs (108 atoms): 1,564 to 2,542 s each on 4 vCPUs (AMD EPYC).", "r²SCAN relaxation of the glass in our DFT code, 6 runs (108 atoms): 190 to 633 s each on 16 vCPUs (AMD EPYC, Intel Xeon).", "levels of the glass in our DFT code, once with HSE06 and twice with dielectric-dependent PBE0, 6 runs (108 atoms): 453 to 905 s each on 16 vCPUs (AMD EPYC, Intel Xeon).", "melt and quench of the film with PET-MAD, 16 runs (156 atoms): 2,237 to 2,769 s each on 4 vCPUs (AMD EPYC).", "relaxation of the sheet on the film with PET-MAD and D3, 16 runs (192 atoms): 594 to 1,136 s each on 4 vCPUs (AMD EPYC).", "r²SCAN+rVV10 relaxation of the stack in our DFT code, 16 runs (192 atoms): 153 to 518 s each on 16 vCPUs (AMD EPYC, Intel Xeon)."]}